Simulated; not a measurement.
{"material": "amorphous Zn₆₆Al₃₄ oxide", "family": "amorphous oxide semiconductors", "design": {"base": "Zn", "second": "Al", "second_percent": 34, "third": null, "third_percent": 0, "fourth": null, "fourth_percent": 0}, "nominal_atomic_percent": {"Al": 15.67, "O": 53.92, "Zn": 30.41}, "method": "One cell of this glass, which learned potentials quenched from the melt and DFT then relaxed. One cell's values scatter about the glass's. Springs kept the hot anions from pairing. So fast a quench leaves more disorder than a real glass has, and the composition may really crystallise or unmix. VASP then calculated the cells in r²SCAN+rVV10 at one k-point, without spin. A learned potential proposes how the ions follow a strain or a field, and directions in which it slides are pinned. That can leave one cell's modulus a fifth too high. The moduli are Voigt's averages, an upper bound. Neighbours are counted within 1.32 times the cation's usual distance to its three nearest anions, and their means are over the cations. The mean bond length averages each kind of bond's median. The formation energy is from the elements' crystals and molecules, with no correction. The electrons' responses are plain r²SCAN's. The spectrum is of independent electrons on a finer mesh, with the empty bands raised by HSE06's shift. Tauc's line is fitted where α is 30,000 to 200,000 per cm, and no gap is given where it ends well below the cells' lowest transitions. The index is at 633 nm, from ε∞ in a finite field, with that spectrum's dispersion.", "check_against_measurements": {"summary": "Against measurements on dense films and bulk glasses of oxides and oxynitrides, this method's mean error, and its root-mean-square error in a change, were: density 1% low and 5% (45 cases); Young's modulus 18% low and 21% (29 cases); index 1% high and 3% (34 cases); dielectric constant κ 3% low and 37% (76 cases); Tauc gap 13% low and 23% (31 cases, and 1 with no value). Over amorphous materials of all sorts, they were 1% high and 2% for 50 bond lengths, and 1% high and 13% for 53 coordination numbers. No formation energy or thermal conductivity was compared.", "properties": {"density": {"bar": "met", "least_change_taken_as_resolved": "12%"}, "Young's modulus": {"bar": "missed, with an error in a change of 21% (23% among films), against a bar of 11% and 64% for predicting no change", "least_change_taken_as_resolved": "26%"}, "refractive index": {"bar": "missed, with an error in a change of 4.1% among films, against a bar of 3.5% and 19% for predicting no change", "least_change_taken_as_resolved": "7%"}, "dielectric constant κ": {"bar": "missed, with an error in a change of 37% (45% among films), against a bar of 15% and 90% for predicting no change", "least_change_taken_as_resolved": "57%"}, "mean bond length": {"bar": "missed, with an error in a change of 2.7% among films, against a bar of 2% and 22% for predicting no change", "least_change_taken_as_resolved": "4%"}, "mean coordination number": {"bar": "missed, with an error in a change of 13% (15% among films), against a bar of 10% and 69% for predicting no change", "least_change_taken_as_resolved": "17%"}}}, "atoms_in_the_cell": {"Al": 16, "O": 55, "Zn": 31}, "density_g_per_cm3": 4.538, "youngs_modulus_gpa": 100.47, "mean_coordination": 4.128, "mean_bond_length_angstrom": 1.905, "formation_energy_ev_per_atom": -2.179, "static_dielectric_constant": 10.487, "refractive_index": 1.855, "bulk_modulus_gpa": 95.364, "shear_modulus_gpa": 37.93, "electronic_dielectric_constant": 3.329, "hse06_gap_between_levels_at_gamma_ev": 3.083, "failures": [], "structure_from_the_learned_potential": {"cubic_cell_side_angstrom": 10.79, "positions_angstrom": {"Al": [[4.033, 3.555, 8.479], [7.051, 3.869, 7.915], [4.998, 6.394, 7.302], [0.594, 4.25, 4.36], [3.979, 0.666, 9.5], [3.057, 1.99, 6.449], [8.075, 10.788, 0.876], [3.166, 0.332, 1.508], [0.755, 4.092, 1.321], [1.524, 9.813, 10.372], [8.164, 6.65, 7.067], [4.753, 0.465, 4.127], [1.177, 4.864, 9.342], [3.316, 8.674, 8.278], [1.187, 9.914, 6.408], [6.504, 1.833, 10.012]], "O": [[8.479, 4.151, 0.271], [5.185, 2.982, 9.829], [0.64, 0.429, 9.712], [8.563, 10.364, 10.025], [2.448, 4.0, 1.774], [4.267, 9.819, 1.319], [1.808, 2.954, 4.508], [10.348, 7.778, 2.827], [4.738, 9.495, 4.19], [10.319, 10.116, 7.0], [5.434, 4.762, 7.987], [8.29, 5.164, 8.131], [5.667, 7.418, 2.6], [4.009, 7.092, 8.648], [3.128, 3.745, 6.884], [6.419, 7.938, 10.201], [9.936, 0.394, 4.535], [6.492, 0.854, 3.835], [10.644, 4.403, 2.772], [0.118, 3.485, 8.778], [3.218, 1.466, 0.135], [10.224, 3.509, 5.542], [8.274, 8.843, 4.378], [5.674, 0.293, 9.65], [4.478, 1.461, 5.55], [0.678, 5.45, 0.159], [9.403, 0.273, 1.977], [1.712, 8.741, 7.63], [6.515, 7.285, 7.062], [4.301, 9.388, 7.056], [8.717, 5.941, 5.563], [4.584, 5.506, 0.727], [2.7, 4.029, 9.594], [1.705, 9.042, 4.963], [1.577, 10.378, 1.293], [0.235, 2.64, 0.496], [3.613, 1.129, 2.973], [2.376, 7.425, 2.387], [7.087, 3.236, 6.3], [8.068, 3.1, 3.395], [7.13, 1.506, 0.839], [1.162, 5.784, 4.902], [7.697, 2.537, 8.926], [0.89, 5.854, 7.911], [5.046, 3.665, 2.582], [7.184, 9.485, 1.592], [0.721, 8.3, 10.206], [1.733, 0.823, 6.324], [8.942, 7.269, 0.178], [3.144, 9.862, 9.591], [3.518, 1.742, 8.206], [7.749, 5.926, 2.623], [3.914, 6.616, 5.958], [7.246, 10.705, 6.702], [9.122, 7.779, 7.996]], "Zn": [[8.761, 4.38, 2.111], [6.454, 1.48, 5.952], [7.335, 7.462, 1.349], [6.426, 2.374, 2.494], [1.573, 2.181, 9.694], [2.399, 5.471, 6.327], [5.02, 6.692, 10.206], [4.003, 8.385, 2.554], [8.551, 1.28, 3.6], [8.794, 6.977, 3.903], [9.867, 10.676, 8.701], [10.332, 4.53, 7.168], [10.787, 7.35, 0.937], [8.22, 8.483, 9.575], [8.292, 4.07, 5.061], [0.248, 7.704, 8.365], [6.158, 9.253, 7.0], [5.757, 5.494, 2.503], [8.81, 10.051, 5.841], [6.563, 9.06, 3.486], [2.924, 5.884, 1.604], [3.315, 3.044, 3.327], [0.386, 1.682, 5.222], [3.562, 8.48, 5.423], [0.175, 0.869, 1.094], [1.197, 7.466, 3.935], [9.413, 2.977, 9.92], [4.072, 3.542, 0.577], [8.631, 5.687, 10.034], [5.71, 9.575, 0.163], [9.888, 9.591, 3.266]]}}, "structure_relaxed_by_dft": {"cubic_cell_side_angstrom": 10.69, "positions_angstrom": {"Al": [[4.147, 3.597, 8.227], [6.981, 3.665, 8.04], [4.972, 6.566, 7.297], [0.627, 4.221, 4.432], [3.971, 0.733, 9.251], [2.914, 2.155, 6.175], [7.824, 10.63, 0.945], [3.237, 0.379, 1.362], [0.817, 4.119, 1.406], [1.321, 9.87, 10.198], [8.04, 6.572, 7.102], [4.707, 0.461, 4.047], [1.351, 4.738, 9.274], [3.198, 8.697, 8.249], [1.018, 9.855, 6.381], [6.732, 1.353, 9.623]], "O": [[8.255, 4.127, 0.214], [5.657, 2.694, 8.91], [0.263, 0.466, 9.546], [8.112, 10.363, 9.9], [2.498, 3.946, 1.852], [4.15, 9.627, 1.14], [1.849, 2.873, 4.66], [10.306, 7.703, 2.88], [4.614, 9.404, 4.072], [10.074, 10.098, 6.989], [5.436, 4.991, 8.072], [8.229, 5.027, 8.128], [5.458, 7.227, 2.612], [4.009, 7.213, 8.693], [3.278, 3.842, 6.685], [6.468, 7.558, 10.158], [9.799, 0.351, 4.481], [6.437, 0.848, 3.838], [10.6, 4.461, 2.852], [0.301, 3.379, 8.655], [3.677, 1.551, 0.109], [10.115, 3.488, 5.56], [8.136, 8.717, 4.329], [5.575, 0.002, 9.272], [4.347, 1.399, 5.487], [0.767, 5.356, 0.144], [9.228, 0.213, 1.919], [1.63, 8.648, 7.507], [6.495, 7.423, 7.077], [4.205, 9.44, 7.043], [8.636, 5.864, 5.61], [4.8, 5.102, 0.766], [3.016, 4.227, 9.447], [1.617, 9.108, 4.892], [1.578, 10.511, 1.152], [0.066, 2.745, 0.704], [3.625, 1.136, 2.863], [2.28, 7.224, 2.274], [6.98, 3.236, 6.343], [8.017, 3.062, 3.33], [6.855, 1.419, 0.74], [1.185, 5.762, 4.944], [8.122, 2.167, 8.772], [0.941, 5.769, 7.888], [5.137, 3.655, 3.144], [6.987, 9.277, 1.593], [0.803, 8.244, 10.156], [1.534, 0.938, 6.49], [9.018, 7.245, 0.293], [2.897, 10.021, 9.395], [3.285, 1.852, 8.087], [7.733, 5.865, 2.681], [3.885, 6.719, 5.954], [7.273, 0.078, 6.829], [9.07, 7.626, 8.031]], "Zn": [[8.74, 4.319, 2.044], [6.341, 1.518, 5.879], [7.294, 7.281, 1.364], [6.327, 2.405, 2.366], [1.269, 1.692, 8.436], [2.399, 5.577, 6.398], [5.125, 6.167, 9.944], [3.848, 8.322, 2.483], [8.405, 1.228, 3.552], [8.828, 6.869, 3.951], [9.192, 0.38, 8.378], [10.137, 4.563, 7.195], [0.227, 7.247, 1.019], [8.251, 8.424, 9.597], [8.131, 4.021, 5.022], [0.267, 7.584, 8.391], [6.059, 9.432, 7.341], [5.8, 5.361, 2.748], [8.618, 9.854, 5.778], [6.409, 8.779, 3.491], [3.252, 5.795, 1.654], [3.353, 3.03, 3.392], [0.171, 1.679, 5.273], [3.483, 8.56, 5.425], [0.067, 0.957, 1.045], [1.241, 7.413, 3.957], [9.48, 2.982, 9.954], [3.844, 3.429, 0.419], [8.588, 5.716, 9.995], [5.574, 9.177, 0.033], [9.787, 9.489, 3.225]]}}, "run_times": ["melt and quench on the learned potential PET-MAD-S 1.6 (with VASP's single points, to correct its pressure), 6 runs (102 atoms): 3,200 to 4,021 s each on 16 vCPUs (AMD EPYC).", "r²SCAN+rVV10 relaxation in VASP, 6 runs (102 atoms): 488 to 2,297 s each on 16 vCPUs (AMD EPYC, Intel Xeon).", "r²SCAN response to a field in VASP, 4 runs (102 atoms): 940 to 2,223 s each on 16 vCPUs (AMD EPYC, Intel Xeon).", "r²SCAN+rVV10 force constants in VASP, 4 runs (102 atoms): 1,220 to 1,595 s each on 16 vCPUs (AMD EPYC, Intel Xeon).", "r²SCAN+rVV10 elastic constants in VASP, 6 runs (102 atoms): 1,533 to 2,705 s each on 16 vCPUs (AMD EPYC).", "HSE06 levels in VASP, 4 runs (102 atoms): 172 to 358 s each on 16 vCPUs (AMD EPYC, Intel Xeon).", "r²SCAN optical spectrum in VASP, 4 runs (102 atoms): 875 to 1,266 s each on 16 vCPUs (AMD EPYC, Intel Xeon)."]}